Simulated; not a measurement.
{"subject": "Segregation of Sb in place of Si to the coincidence interface of tetragonal MoSi2(110) with Ti-terminated TiN(111)", "series": ["Guests in place of Si at the coincidence interface of tetragonal MoSi2(110) with Ti-terminated TiN(111), in which the guest changes", "Sb in place of Si at the interfaces of MoSi2 (C11b), in which the other material or the faces that meet changes"], "method": "Plane-wave PAW r²SCAN, at a cutoff of 510 eV, with no spin–orbit coupling, zero-point energy or entropy. The periodic cell has 135 sites and one guest for every 0.71 nm² of the interface, 9.0 Å from its images. Its size is fixed, and its second interface, whose atoms are held, is 13.6 Å away across the MoSi2. The learned potential PET-MAD proposed forms at the interface from 63 starts. r²SCAN relaxed 7 of those forms, mostly the likeliest to be lowest. The perfect crystal, in a cell of 81 sites, was searched likewise. Throughout, the perfect crystal included, the guest replaces one Si atom. It may prefer another sort of site, which isn't compared here. A guest beside a vacancy wasn't tried, and a large one may lie lower there. Nor was it tried on the sites of the TiN or inside that, where it may lie lower. Relaxations ran to 0.015 eV/Å, looser than the program's default, on 6 k-points with a Gaussian smearing of 0.25 eV. Each energy is a single point on 35 k-points, at a smearing of 0.15 eV, with a search for lower electronic states, extrapolated to no smearing. In those the program solves a few k-points and interpolates to the rest, which isn't its default, and the search's trials take a coarser mesh. The other cells' meshes are about as dense. The other methods are such single points on r²SCAN's lowest structures, scaled to their own volume of MoSi2: PBEsol (480 eV, lengths × 0.9978) and RPBE (480 eV, lengths × 1.0101). Neighbours are an element's atoms up to 1.25 times as far as its nearest. A segregation energy is a form's energy less that of the guest's lowest form in the perfect crystal, so a negative one means that the interface binds it. The perfect crystal's lowest form was also relaxed in r²SCAN in a cell of 432 sites. That changes its lowest energy by -0.06 eV in r²SCAN, -0.06 eV in PBEsol and -0.06 eV in RPBE, and the segregation energies count from there. Whether the guest would dissolve or precipitate isn't tested.", "known_errors": "In our tests on 6 cases at interfaces, twice the area moved the lowest segregation energy by 0.04 eV on average (8% of the mean size, and at most 0.11 eV), and the change in the work of separation by 0.07 eV on average (8% of the mean size, and at most 0.18 eV). Harder searches on other potentials found a form over 0.05 eV lower, in the bulk or at the interface, in none of 20 random cases, and on the faces in 4 of 20. None of those tests had a compound wire or SiO2. In MoSi2 and WSi2 a defect's energy can converge slowly with the cell's size. So a weak binding's sign may differ at a lower coverage. ", "lab_check": "Too few measurements could be compared to pass or fail our segregation energies at interfaces. Against the only one, a loosely measured enthalpy at Al's interface with Al₂O₃, r²SCAN bound the guest too weakly, by 57% of the measured size.", "clean_interface": {"method": "r²SCAN", "surface_cells_of_wire_and_partner": [4, 9], "angle_between_their_shortest_lattice_vectors_deg": 0.1, "wire_strain_percent": 0, "partner_principal_strains_percent": [0.9, 0.6], "wire_thickness_A": 13.6, "partner_thickness_A": 9.6, "wire_atoms_in_a_full_layer": 12, "wire_atoms_added_at_the_interface": 0, "wires_outer_layers": [{"atoms": 12, "spacing_from_the_partners_first_layer_A": 2.34}], "pairs_across_the_interface": {"Mo-N": {"shortest_A": 3.6}, "Mo-Ti": {"shortest_A": 2.52, "within_3.77_A": {"pairs_per_nm2": 24.0, "mean_A": 3.26}}, "Si-N": {"shortest_A": 3.49}, "Si-Ti": {"shortest_A": 2.47, "within_3.25_A": {"pairs_per_nm2": 19.8, "mean_A": 2.66}}}, "work_of_separation_J_m2": 4.33, "work_of_parting_one_layer_within_the_wire_J_m2": 3.93, "found_by": "learned potentials' searches over translations and the number of the wire's formula units, with the lowest forms relaxed in r²SCAN. The orientation and termination were chosen, and the interface was kept sharp."}, "in_the_perfect_crystal": [{"form": "in place of Si", "r²SCAN": {"site_without_the_guest": {"neighbours": "9 Si at a mean 2.88 Å and 5 Mo at a mean 2.60 Å", "Voronoi_volume_A3": 13.4}, "guest_to_neighbours_A": {"Mo": [2.65, 2.67, 2.67, 2.67, 2.67], "Si": [2.69, 2.72, 2.72, 2.72, 2.72, 3.22, 3.22, 3.22, 3.22]}, "guest_Voronoi_volume_A3": 14.5, "largest_move_of_the_host_A": 0.11, "guest_Bader_charge_e": -0.04}}], "at_the_interface": [{"form": "in place of Si, 1.1 Å from the plane (the roomiest site)", "such_places_per_nm2": 1.41, "r²SCAN": {"site_without_the_guest": {"neighbours": "4 Mo at a mean 2.62 Å, 6 Si at a mean 2.85 Å, 3 Ti at a mean 2.91 Å and 3 N at a mean 3.94 Å", "Voronoi_volume_A3": 14.2}, "guest_to_neighbours_A": {"Mo": [2.67, 2.67, 2.7, 2.79], "Ti": [2.73, 2.73, 3.37], "Si": [2.74, 2.75, 2.76, 2.79, 3.31, 3.31], "N": [3.47, 4.09, 4.09]}, "guest_Voronoi_volume_A3": 15.5, "largest_move_of_the_host_A": 0.12, "guest_Bader_charge_e": -0.46, "segregation_energy_eV": -0.5}}, {"form": "in place of Si, 1.1 Å from the plane", "such_places_per_nm2": 2.82, "r²SCAN": {"site_without_the_guest": {"neighbours": "4 Mo at a mean 2.62 Å, 5 Si at a mean 2.76 Å, 2 Ti at a mean 2.71 Å and 3 N at a mean 3.94 Å", "Voronoi_volume_A3": 14.2}, "guest_to_neighbours_A": {"Mo": [2.66, 2.67, 2.71, 2.76], "Si": [2.71, 2.74, 2.76, 2.83, 3.29, 3.35], "Ti": [2.73, 2.74, 3.37], "N": [3.46, 4.09, 4.11]}, "guest_Voronoi_volume_A3": 15.5, "largest_move_of_the_host_A": 0.13, "guest_Bader_charge_e": -0.46, "segregation_energy_eV": -0.49}}, {"form": "in place of Si, 1.1 Å from the plane", "such_places_per_nm2": 1.41, "r²SCAN": {"site_without_the_guest": {"neighbours": "4 Si at a mean 2.66 Å, 4 Mo at a mean 2.63 Å and 3 Ti at a mean 2.88 Å", "Voronoi_volume_A3": 14.2}, "guest_to_neighbours_A": {"Mo": [2.66, 2.66, 2.72, 2.78], "Si": [2.71, 2.76, 2.76, 2.81, 3.32, 3.32], "Ti": [2.72, 2.72, 3.31], "N": [3.5, 4.03, 4.04]}, "guest_Voronoi_volume_A3": 15.4, "largest_move_of_the_host_A": 0.11, "guest_Bader_charge_e": -0.48, "segregation_energy_eV": -0.48}}, {"form": "in place of Si, 1.1 Å from the plane", "such_places_per_nm2": 2.82, "r²SCAN": {"site_without_the_guest": {"neighbours": "4 Si at a mean 2.64 Å, 4 Mo at a mean 2.63 Å and 3 Ti at a mean 2.89 Å", "Voronoi_volume_A3": 14.1}, "guest_to_neighbours_A": {"Mo": [2.65, 2.66, 2.74, 2.78], "Si": [2.71, 2.71, 2.76, 2.83, 3.33, 3.34], "Ti": [2.72, 2.72, 3.3], "N": [3.49, 4.01, 4.02]}, "guest_Voronoi_volume_A3": 15.4, "largest_move_of_the_host_A": 0.13, "guest_Bader_charge_e": -0.49, "segregation_energy_eV": -0.46}}, {"form": "in place of Si, 3.4 Å from the plane", "such_places_per_nm2": 1.41, "r²SCAN": {"site_without_the_guest": {"neighbours": "5 Mo at a mean 2.61 Å and 5 Si at a mean 2.64 Å", "Voronoi_volume_A3": 13.6}, "guest_to_neighbours_A": {"Mo": [2.63, 2.65, 2.66, 2.66, 2.74], "Si": [2.69, 2.7, 2.7, 2.78, 2.84, 3.25, 3.25, 3.28, 3.28]}, "guest_Voronoi_volume_A3": 14.8, "largest_move_of_the_host_A": 0.21, "guest_Bader_charge_e": -0.06, "segregation_energy_eV": -0.19}}, {"form": "in place of Si, 3.4 Å from the plane", "such_places_per_nm2": 1.41, "r²SCAN": {"site_without_the_guest": {"neighbours": "5 Mo at a mean 2.61 Å and 5 Si at a mean 2.63 Å", "Voronoi_volume_A3": 13.5}, "guest_to_neighbours_A": {"Mo": [2.63, 2.65, 2.66, 2.66, 2.73], "Si": [2.69, 2.7, 2.7, 2.79, 2.79, 3.27, 3.27, 3.31, 3.31]}, "guest_Voronoi_volume_A3": 14.8, "largest_move_of_the_host_A": 0.18, "guest_Bader_charge_e": -0.06, "segregation_energy_eV": -0.16}}, {"form": "in place of Si, 1.4 Å from the plane (the tightest site)", "such_places_per_nm2": 1.41, "r²SCAN": {"site_without_the_guest": {"neighbours": "4 Mo at a mean 2.58 Å, 6 Si at a mean 2.70 Å and 1 Ti at a mean 2.47 Å", "Voronoi_volume_A3": 12.9}, "guest_to_neighbours_A": {"Ti": [2.53], "Mo": [2.61, 2.65, 2.68, 2.68], "Si": [2.65, 2.68, 2.69, 2.7, 3.15, 3.15]}, "guest_Voronoi_volume_A3": 14.7, "largest_move_of_the_host_A": 0.2, "guest_Bader_charge_e": -0.32, "segregation_energy_eV": 0.23}}], "lowest_form": {"segregation_energy_eV": {"r²SCAN": -0.5, "PBEsol": -0.53, "RPBE": -0.48}, "agreement": "The methods agree on the sign. In r²SCAN, PBEsol and RPBE the interface binds the guest. They span 0.05 eV, or 9% of the largest."}, "cohesion": {"method": "The cell is parted between its two materials by 13 Å of vacuum, with a dipole correction, and relaxed. The change in the work of separation is the guest's energy on the faces less that in its lowest form at the interface (Rice and Wang's measure), so a positive one strengthens it and a negative one embrittles it. This is ideal brittle parting, with no plasticity, and it matters only as far as the guest gathers there. r²SCAN relaxed 2 of the potential's forms on the faces. The two materials stay joined at the cell's second interface.", "lab_check": "This sort missed its lab check, of the sign of a guest's effect on adhesion. With the guest in the lowest form that counted on either face, r²SCAN (in some cases r²SCAN+rVV10) had the right sign in 12 of 13 cases where it lowers a measured adhesion, and in 6 of 11 where it raises one (3 of 11 before we found values on oxides' faces unsound, and stopped counting them). With the guest kept on the wire's face those were 9 of 13 and 9 of 11. Most of the measurements are loose, and a bare face can be far more reactive than a real one.", "doubts": ["Some of these results are doubtful; see the notes after them."], "with_the_guest_on_the_face_of_the_wire": {"form": "in place of Si, 1.3 Å beyond the outermost plane of the face of MoSi2", "r²SCAN": {"site_without_the_guest": {"neighbours": "4 Si at a mean 2.61 Å and 4 Mo at a mean 2.61 Å"}, "guest_off_that_site_A": 1.34, "guest_to_neighbours_A": {"Si": [2.82, 3.02, 3.02], "Mo": [2.96, 2.96, 3.03]}, "largest_move_of_the_host_A": 0.08, "guest_Bader_charge_e": -0.18, "change_in_work_function_eV": 0.31, "segregation_energy_eV": -2.53}, "change_in_work_of_separation_eV_per_guest": {"r²SCAN": -2.03, "PBEsol": -1.73, "RPBE": -1.97}, "at_this_coverage": {"r²SCAN": {"J_m2": -0.46, "percent_of_the_clean_work": -10.6}}, "agreement": "The methods agree on the sign. In r²SCAN, PBEsol and RPBE it lowers the work of this parting, which isn't the easiest. They span 0.30 eV, or 15% of the largest."}, "with_the_guest_on_the_face_of_the_other_material": {"form": "2.2 Å beyond the outermost plane of the face of TiN, with one Si site left empty on the other face", "r²SCAN": {"site_without_the_guest": {"neighbours": "4 Si at a mean 2.61 Å and 4 Mo at a mean 2.61 Å"}, "guest_to_neighbours_A": {"Ti": [2.71, 2.71, 3.0], "N": [3.56, 3.81, 3.81]}, "largest_move_of_the_host_A": 0.07, "guest_Bader_charge_e": -1.07, "change_in_work_function_eV": 0.25, "segregation_energy_eV": -3.15}, "change_in_work_of_separation_eV_per_guest": {"r²SCAN": -2.65, "PBEsol": -2.0, "RPBE": -2.56}, "at_this_coverage": {"r²SCAN": {"J_m2": -0.6, "percent_of_the_clean_work": -13.8}}, "agreement": "The methods agree on the sign. In r²SCAN, PBEsol and RPBE it lowers the work of separation of the interface. They span 0.65 eV, or 25% of the largest."}, "notes_on_the_results": {"doubts": ["In r²SCAN, PBEsol and RPBE, on the faces, the cell without the guest is magnetic, and the guest can change its moments.", "The clean MoSi2 parts more easily within itself, so this isn't where the joint would break, and its own atoms may also gain by staying on the other face."]}}, "structure": {"about": "The lowest form at the interface, relaxed in r²SCAN, in Å, from the guest outwards. The interface is normal to z.", "cell": [[9.035, 0.0, 0.0], [4.496, 7.837, 0.0], [1.122, 0.65, 23.159]], "atoms": "Sb 0.00 0.00 0.00; Mo 0.00 2.66 -0.20; Mo 2.31 -1.32 -0.20; Mo -2.33 -1.35 -0.14; Ti 0.79 -1.32 2.26; Ti -0.76 1.35 2.26; Si 2.34 1.36 -0.39; Si -2.34 1.45 -0.01; Si 0.09 -2.75 -0.01; Si -1.16 -0.67 -2.44; Mo 1.14 0.66 -2.46; Si -1.12 1.97 -2.41; Si 1.16 -1.95 -2.41; Ti 2.27 1.32 2.11; N 0.78 0.45 3.36; Ti -2.21 -1.28 2.40; N -0.70 -2.17 3.40; N -2.23 0.48 3.40; Mo -3.37 0.65 -2.40; Mo -1.11 -3.25 -2.40; Si 3.40 -0.65 -2.41; Si 1.13 3.27 -2.41; Si 2.28 3.90 -0.06; Si 4.52 0.04 -0.06; Si -3.37 -1.95 -2.37; N 2.31 -2.16 3.33; N -0.73 3.08 3.33; Ti 3.84 -1.29 2.19; Ti 0.80 3.98 2.19; Ti -0.71 -0.41 4.60; Si 3.42 1.98 -2.49; Si 0.03 0.02 -4.70; N 3.79 0.45 3.34; N 2.27 3.07 3.34; Ti 2.30 -0.41 4.51; Ti 0.79 2.20 4.51; Mo 4.51 2.61 -0.23; Si -4.57 -2.65 -0.05; Mo -2.24 -1.30 -4.68; Si 0.01 -2.61 -4.68; Si -2.26 1.30 -4.68; Mo 2.28 -1.30 -4.69; Mo 0.01 2.62 -4.69; Si 2.25 1.30 -4.70; N -3.73 -2.16 3.39; Ti 0.79 -3.04 4.56; Ti -2.25 2.20 4.56; Ti 5.30 1.30 2.23; Ti 3.76 3.95 2.23; Ti -2.22 -3.04 4.58; Ti -3.74 -0.41 4.58; N 0.79 -1.31 5.79; N -0.74 1.34 5.79; Ti 3.77 2.19 4.51; N 2.28 1.32 5.75; N -2.22 -1.29 5.83; Si -2.22 -3.90 -4.68; Si -4.48 0.01 -4.68; Mo -5.61 -3.25 -2.45; Si 5.63 3.26 -2.48; N 5.29 3.07 3.33; Si -4.50 -2.60 -4.69; Mo 4.53 2.62 -4.69; N 3.79 -1.30 5.79; N 0.75 3.94 5.79; Ti 0.76 0.44 7.00; Si -1.12 -0.64 -6.94; Mo 1.15 0.66 -6.95; Si 1.16 -1.93 -6.95; Si -1.10 1.97 -6.95; Ti -0.73 -2.16 7.09; Ti -2.24 0.45 7.09; Ti -5.24 -3.03 4.54; Ti 2.29 -2.16 7.03; Ti -0.74 3.07 7.03; Mo -1.10 -3.25 -6.94; Mo -3.37 0.67 -6.94; Si 3.39 -0.64 -6.95; Si 1.13 3.26 -6.95; Si -6.76 -3.91 -0.40; Si -3.34 -1.94 -6.93; N 5.30 1.34 5.79; N 3.80 3.93 5.79; Ti 3.80 0.45 6.99; Ti 2.28 3.08 6.99; Si 3.40 1.97 -6.94; Ti 6.80 3.94 2.08; Ti -3.72 -2.16 7.06; N -0.72 -0.42 8.24; N 2.28 -0.44 8.18; N 0.75 2.20 8.18; N 0.78 -3.03 8.25; N -2.24 2.19 8.25; N -2.23 -3.04 8.24; N -3.74 -0.42 8.24; Si -6.73 -3.90 -4.69; Si 0.04 0.02 -9.26; N 3.80 2.20 8.18; Ti 5.28 3.06 7.04; Mo -5.62 -3.25 -6.93; Ti 0.79 -1.26 9.40; Ti -0.70 1.32 9.40; Si 5.64 3.27 -6.94; Ti 2.27 1.32 9.15; Mo -2.22 -1.28 -9.18; Si 0.03 -2.60 -9.21; Si -2.24 1.32 -9.21; Mo 2.28 -1.29 -9.22; Mo 0.02 2.62 -9.22; Si 2.27 1.31 -9.27; N 6.79 3.94 5.79; Ti -2.22 -1.28 9.45; Ti 3.78 -1.27 9.35; Ti 0.77 3.91 9.35; N -5.24 -3.03 8.24; Si -2.22 -3.90 -9.21; Si -4.49 0.02 -9.21; Si -4.51 -2.61 -9.15; Mo 4.52 2.62 -9.18; Ti 5.26 1.32 9.39; Ti 3.76 3.90 9.39; Mo 1.16 0.67 -11.48; Si -1.14 -0.66 -11.52; Si 1.19 -2.01 -11.56; Si -1.15 2.04 -11.56; Si -3.37 -1.95 -11.23; Mo -1.10 -3.24 -11.41; Mo -3.36 0.66 -11.41; Si -6.72 -3.89 -9.14; Si 3.43 -0.67 -11.53; Si 1.12 3.31 -11.53; Si 3.48 2.02 -11.55; Ti 6.78 3.93 9.48; Si 5.68 3.29 -11.21; Mo -5.60 -3.24 -11.39"}, "run_times": ["relaxations with the learned potential PET-MAD, which propose the guest's sites, 3 runs (81 to 135 atoms): 28 to 202 s each on 16 vCPUs (AMD EPYC).", "r²SCAN relaxation, 12 runs (81 to 135 atoms): 67 to 326 s each on 8 vCPUs (AMD EPYC, Intel Xeon).", "r²SCAN single point, with a search for lower electronic states, in the DFT code, 4 runs (81 atoms): 229 to 360 s each on 8 vCPUs (AMD EPYC).", "PBEsol stresses of the perfect crystal, for its lattice, in the DFT code (3 atoms): 20 s on 16 vCPUs (AMD EPYC).", "PBEsol single point, with a search for lower electronic states, in the DFT code, 4 runs (81 atoms): 78 to 279 s each on 8 vCPUs (AMD EPYC).", "RPBE stresses of the perfect crystal, for its lattice, in the DFT code (3 atoms): 19 s on 16 vCPUs (AMD EPYC).", "RPBE single point, with a search for lower electronic states, in the DFT code, 4 runs (81 atoms): 99 to 208 s each on 8 vCPUs (AMD EPYC).", "r²SCAN single point, with a search for lower electronic states, in the DFT code, 4 runs (135 atoms): 37 to 184 s each on one H200.", "r²SCAN single point, with a search for lower electronic states, in the DFT code, 7 runs (135 atoms): 446 to 709 s each on 16 vCPUs (AMD EPYC, Intel Xeon).", "PBEsol single point, with a search for lower electronic states, in the DFT code (135 atoms): 331 s on 16 vCPUs (AMD EPYC).", "PBEsol single point, with a search for lower electronic states, in the DFT code, 4 runs (135 atoms): 19 to 54 s each on one H200.", "RPBE single point, with a search for lower electronic states, in the DFT code (135 atoms): 208 s on 16 vCPUs (AMD EPYC).", "RPBE single point, with a search for lower electronic states, in the DFT code, 4 runs (135 to 432 atoms): 21 to 44 s each on one H100.", "r²SCAN relaxation, 2 runs (135 atoms): 34 to 44 s each on one H200.", "r²SCAN relaxation, 2 runs (135 atoms): 581 to 941 s each on 16 vCPUs (AMD EPYC).", "RPBE single point, with a search for lower electronic states, in the DFT code, 2 runs (135 atoms): 51 to 60 s each on one H200.", "rev-vdW-DF2 stresses of the perfect crystal, for its lattice, in the DFT code (3 atoms): 36 s on 16 vCPUs (Intel Xeon).", "rev-vdW-DF2 single point, with a search for lower electronic states, in the DFT code, 2 runs (81 atoms): 112 to 117 s each on 8 vCPUs (AMD EPYC).", "r²SCAN relaxation (432 atoms): 17 s on one H100.", "r²SCAN single point, with a search for lower electronic states, in the DFT code, 2 runs (432 atoms): 45 to 69 s each on one H100.", "PBEsol single point, with a search for lower electronic states, in the DFT code, 2 runs (432 atoms): 20 to 35 s each on one H100.", "rev-vdW-DF2 single point, with a search for lower electronic states, in the DFT code, 2 runs (432 atoms): 22 to 34 s each on one H100."]}